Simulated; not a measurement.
{"formula": "SrCaZnBi2", "space_group": "Cmc2_1", "property": "lattice thermal conductivity", "of": {"temperature_K": 600}, "method": {"name": "the phonons' Boltzmann equation with three-phonon, four-phonon and isotope scattering, and wave-like tunnelling between branches, on forces from r²SCAN+rVV10", "program": "The DFT code, phono3py 4.13 and FourPhonon 1.3, with our own scripts for the force constants", "known_error": "In our test of r²SCAN near 300 K on 7 crystals with such strongly damped phonons, it was typically a factor of 1.4 from the measured value, and mostly too low."}, "notes": ["The crystal is taken as perfectly ordered, and any mixing of its elements on one kind of site, as in a solid solution, would usually lower the conductivity, and greatly if their masses differ widely.", "The conductivity is a mean over directions, for the perfect lattice as it is at 0 K, whether or not that survives to this temperature.", "The force constants were fitted to the forces in 142 randomly displaced supercells, with Born charges found by perturbation theory with r²SCAN.", "The strongest bonds set the cubic forces' share, which says little of a loosely held atom.", "The carriers' medians are weighted by the heat that each mode carries, and that of the free path needn't be the product of the other two. These medians follow whichever modes still carry the heat, so more scattering can raise them.", "Branches are counted from the lowest at each wavevector.", "The phonons' mesh has 810 wavevectors, and a listed mode's share of the heat is that of all its equivalent wavevectors together. The modes nearest Γ also stand for the longer waves that the mesh misses, so their shares, and those of the lowest frequencies, depend on the mesh. The four-phonon rates are sampled at random, so the lifetime and share of a mode that is scattered mostly that way can be far off.", "Tunnelling between branches is in the conductivity, and is left out of the shares of the heat and of the medians.", "An element's sites are numbered in the order in which the structure lists them.", "Wavevectors q are in the reciprocal axes of the conventional cell. After ≡ comes the shortest equivalent one.", "The vibrations are calculated without spin–orbit coupling, which can shift them with such heavy atoms.", "The remaining notes are on the crystal's structure and ground state.", "Without spin–orbit coupling, the gap in r²SCAN+rVV10 of a compound of Pb, Bi or Po can be far wider than the real one, as it is in PbTe and Bi₂Te₃.", "With spin–orbit coupling a gap in r²SCAN+rVV10 is usually too narrow, so it needn't be nearer the real one than the gap without."], "caution": "Some of these results are doubtful; see the notes after them.", "values": {"conductivity_W_per_m_K": 0.7, "conductivity_by_axis_W_per_m_K": {"a": 0.94, "b": 0.62, "c": 0.53}, "isotopically_pure_conductivity_W_per_m_K": 0.7, "conductivity_in_100_nm_grains_W_per_m_K": 0.59, "conductivity_by_axis_within_one_100_nm_grain_W_per_m_K": {"a": 0.76, "b": 0.55, "c": 0.46}, "frequency_below_which_heat_is_carried_in_100_nm_grains_cm-1": {"50%": 38, "90%": 145}, "percent_of_heat_by_the_lowest_three_branches_in_100_nm_grains": 57, "lattice_thermal_diffusivity_mm2_per_s": 0.52, "isochoric_heat_capacity_MJ_per_m3_K": 1.34, "heat_carriers": {"median_free_path_nm": 10, "median_speed_km_per_s": 1.7, "median_lifetime_ps": 6.6, "percent_of_heat_capacity_that_carries_half_the_heat": 0.95}, "frequency_below_which_heat_is_carried_cm-1": {"50%": 31, "90%": 128}, "percent_of_heat_by_frequency_cm-1": {"0 to 20": 26, "20 to 40": 33, "40 to 60": 17, "60 to 80": 6, "80 to 100": 4, "100 to 120": 2, "120 to 140": 2, "140 to 160": 1, "160 to 180": 3, "over 180": 5}, "percent_of_heat_by_branch": {"1": 18, "2": 20, "3": 27, "4": 5, "5": 2, "6": 3, "7 to 30": 25}, "modes_that_carry_the_most_heat": [{"branch": 3, "at": "q = (1/15, 0, 0)", "equivalent_wavevectors": 2, "frequency_cm-1": 17, "speed_km_per_s": 3.5, "lifetime_ps": 50, "percent_of_heat": 5.5}, {"branch": 3, "at": "q = (1/15, 0, 1/9)", "equivalent_wavevectors": 4, "frequency_cm-1": 23, "speed_km_per_s": 3.2, "lifetime_ps": 18, "percent_of_heat": 3.1}, {"branch": 3, "at": "q = (1/15, 1/3, 1/9)", "equivalent_wavevectors": 8, "frequency_cm-1": 31, "speed_km_per_s": 3.2, "lifetime_ps": 7.6, "percent_of_heat": 2.7}, {"branch": 2, "at": "q = (0, 0, 1/9)", "equivalent_wavevectors": 2, "frequency_cm-1": 10, "speed_km_per_s": 2.0, "lifetime_ps": 65, "percent_of_heat": 2.6}, {"branch": 1, "at": "q = (1/15, 0, 0)", "equivalent_wavevectors": 2, "frequency_cm-1": 10, "speed_km_per_s": 2.0, "lifetime_ps": 64, "percent_of_heat": 2.3}, {"branch": 3, "at": "q = (1/15, 1/3, 0)", "equivalent_wavevectors": 4, "frequency_cm-1": 29, "speed_km_per_s": 3.5, "lifetime_ps": 9.2, "percent_of_heat": 2.2}, {"branch": 2, "at": "q = (1/15, 1/3, 0)", "equivalent_wavevectors": 4, "frequency_cm-1": 14, "speed_km_per_s": 1.8, "lifetime_ps": 32, "percent_of_heat": 2.0}, {"branch": 3, "at": "q = (0, 1/3, 1/9)", "equivalent_wavevectors": 4, "frequency_cm-1": 23, "speed_km_per_s": 2.7, "lifetime_ps": 14, "percent_of_heat": 2.0}], "heat_capacity_weighted_anharmonic_linewidth_percent_of_frequency": 5.5, "that_linewidth_without_four_phonon_scattering_percent": 3.6, "cubic_forces_at_classical_thermal_displacements_percent_of_harmonic": 30, "four_phonon_percent_of_heat_carrying_phonons_scattering": 18, "tunnelling_percent_of_conductivity": 18}, "structure": {"cell": {"a": 4.693, "b": 17.901, "c": 7.327}, "sites": [["Sr", "4a", 0, 0.2024, 0], ["Ca", "4a", 0, 0.0142, 0.2841], ["Zn", "4a", 0, 0.4105, 0.124], ["Bi", "4a", 0, 0.1637, 0.5214], ["Bi", "4a", 0, 0.4341, 0.5093]], "relaxed_in": "r²SCAN+rVV10", "starting_structure": "a calculated one, made by putting other elements into a structure from the Materials Project or the Crystallography Open Database and relaxing it with the learned potential PET-OMat"}, "ground_state": {"method": "r²SCAN+rVV10", "program": "dft", "energy_above_hull_meV_per_atom": 0, "magnetic_order": "none"}, "notes_on_the_results": {"notes": ["The conductivity would be 21% higher without four-phonon scattering, and unchanged in the relaxation-time approximation.", "Our own correction for the longest sound waves, which phono3py's mesh samples poorly, gives 10% of the conductivity.", "The grains' walls are taken to scatter every phonon. The conductivity in grains includes 0.13 W/(m K) of tunnelling, which was calculated again with the walls' scattering added to the modes' widths. The values by axis within one grain include tunnelling.", "Tunnelling isn't calculated again for the mean values without four-phonon scattering and with one isotope of each element, but is held at 0.12 W/(m K).", "By the fitted force constants, the lowest optical mode at Γ is 45 cm⁻¹, with 40% of its kinetic energy on Sr, 38% on Bi (26% on Bi2 and 12% on Bi1) and 20% on Zn; and the lowest mode of the waves that double the cell, at the zone-boundary point q = (1, 0, 0) ≡ (0, 1, 0), is 20 cm⁻¹, moving the atoms mostly along c, with 76% of its kinetic energy on Bi (45% on Bi2 and 31% on Bi1) and 15% on Zn. Under 40 cm⁻¹ the fit can be off by tens of cm⁻¹, and can hide a weak instability. A mode can be low because its atoms are heavy, so these shares needn't show which atom is held most loosely.", "At 600 K its phonons are strongly damped. Heat then also shifts their frequencies, which is left out, and can change the value by a third or more.", "A separate calculation of its harmonic spectrum, by frozen waves, found no imaginary mode at its own wavevectors."]}, "run_times": {"this_property": ["Drawing of randomly displaced supercells: 2 s on 4 vCPUs (AMD EPYC).", "r²SCAN+rVV10 single point, 146 runs: from 16 s (30 atoms, 18 k-points) to 84 s (50 atoms, 40 k-points) on 16 vCPUs (AMD EPYC), summing to 80 min.", "r²SCAN DFPT permittivity and Born charges with their ground state (10 atoms, 160 k-points, further k-points of its own for the field's response): 88 s on 16 vCPUs (AMD EPYC).", "phono3py and FourPhonon, phonon Boltzmann transport with three-phonon scattering and randomly sampled four-phonon processes, after a fit of force constants to given forces (10 atoms, 810 three-phonon q-points): 3.2 min on 16 vCPUs (AMD EPYC).", "Together these used 23 vCPU-hours."]}}